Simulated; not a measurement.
{"formula": "Ti3Si", "space_group": "P4_2/n", "property": "relaxed structure and formation energy", "method": {"name": "r²SCAN", "program": "dft", "known_error": "On alloys and other crystals with few anions or none in our tests, it missed measured formation enthalpies by 0.05 eV per atom and volumes by 1.5% on average."}, "notes": ["A learned potential took the relaxation's first steps, and DFT finished it. No distortion of lower symmetry was looked for, except any that an order of spins or orbitals brings, so the crystal may be unstable against one.", "The hull is built from a list of measured and predicted phases of these elements, in the same method. Most of those were relaxed by a learned potential and then loosely by DFT, which in a few left the potential's cell as it was.", "In our tests the cohesive energies of 22 transition metals missed by 0.4 eV per atom on average, and a compound carries its elements' errors in proportion.", "The states at the Fermi level are averaged over about 0.1 eV.", "A label such as Ti1 counts that element's sites, in the structure's order.", "The formation energy is relative to ω-Ti (lower in r²SCAN than its usual form) and diamond Si.", "r²SCAN can give a metal moments that are too large, or that the real one lacks, and can choose the wrong order."], "values": {"formation_energy_eV_per_atom": -0.527, "energy_above_hull_meV_per_atom": 8, "cohesive_energy_eV_per_atom": 5.21, "band_gap_eV": 0.0, "states_at_fermi_level_per_eV_per_atom": 0.69, "unenhanced_sommerfeld_coefficient_mJ_per_K2_per_mol_of_atoms": 1.64, "density_g_per_cm3": 4.35, "volume_Å3_per_atom": 16.37, "magnetic_order": "antiferromagnetic", "kind_of_order_is_decided_in_this_method": true, "net_moment_μB_per_formula_unit": 0.0, "dimensions_of_bonding": 3, "is_polar": false, "nearest_neighbours_Å": {"Ti–Si": 2.55}, "neighbours": {"Ti1": "3 Si (1 at 2.55, 1 at 2.65 and 1 at 2.67 Å) and 10 Ti at 2.81 to 3.23 Å", "Ti2": "4 Si at 2.59 to 2.66 Å and 8 Ti at 2.85 to 3.16 Å", "Ti3": "2 Si at 2.59 and 2.62 Å and 12 Ti at 2.76 to 3.23 Å", "Si": "9 Ti at 2.55 to 2.67 Å"}, "shortest_distances_of_other_pairs_Å": {"Si–Si": 3.71}, "lowest_mixture_of_other_formulas": [{"formula": "Ti2Si", "space_group": "I4/mcm", "share_of_atoms": 0.75, "formation_energy_eV_per_atom": -0.714, "structure_is_by_analogy": true}, {"formula": "Ti", "share_of_atoms": 0.25}], "energy_above_that_mixture_meV_per_atom": 8}, "structure": {"origin_choice": 2, "cell": {"a": 10.14, "c": 5.094}, "sites": [["Ti", "8g", 0.0334, 0.5705, 0.2463], ["Ti", "8g", 0.1069, 0.2203, 0.0289], ["Ti", "8g", 0.1414, 0.6677, 0.7168], ["Si", "8g", 0.0456, 0.2062, 0.5359]], "relaxed_in": "r²SCAN", "before_relaxation": {"source": "a calculated one from the Materials Project", "space_group": "P4_2/n", "origin_choice": 2, "cell": {"a": 10.129, "c": 5.068}, "sites": [["Ti", "8g", 0.0326, 0.5677, 0.246], ["Ti", "8g", 0.1084, 0.2216, 0.0319], ["Ti", "8g", 0.1425, 0.6684, 0.7189], ["Si", "8g", 0.0448, 0.2079, 0.5382]]}}, "notes_on_the_results": {"notes": ["Another structure of this formula, one built by analogy with a form of Ti₃Ge, in space group I-4, lies 15 meV per atom above the crystal.", "The relaxed crystal is itself among the listed phases, one from the Materials Project, and the Materials Project or the COD lists a sample in its space group."]}, "run_times": {"relaxation_and_ground_state": ["The learned potential PET-MAD, first guess at the structure, which DFT may not use (32 atoms): 13 s on 4 vCPUs (AMD EPYC).", "r²SCAN single point, 70 runs: from 9 s (32 atoms, 72 k-points, light settings) to 32 min (32 atoms, 72 k-points, spin-polarised, light settings) on 16 vCPUs, summing to 5.2 h.", "r²SCAN single point, 18 runs (32 atoms, 72 k-points, spin-polarised, light settings): 4.0 to 17 min each on 32 vCPUs, summing to 2.6 h.", "r²SCAN relaxation, 2 runs (32 atoms, 72 k-points, 5 steps): 69 s and 6.1 min (spin-polarised) on 16 vCPUs (Intel Xeon).", "r²SCAN single point, with its SCF unconverged, 14 runs (32 atoms, 72 k-points, spin-polarised, light settings): 8.4 to 33 min each on 16 vCPUs, summing to 3.7 h.", "r²SCAN single point with band energies (32 atoms, 180 k-points, bands at 83 k-points, spin-polarised): 9.4 min on 16 vCPUs (AMD EPYC).", "Together these used 230 vCPU-hours."]}}